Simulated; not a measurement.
{"formula": "Sr2PtP", "space_group": "P2_1/m", "property": "orbital make-up of the electronic states", "method": {"name": "r²SCAN+rVV10, with Löwdin's projections of the states", "program": "our DFT code", "known_error": "In our tests on 61 crystals, our DFT code and VASP agreed within 0.05 eV on a centre and 1 point on a share nine times in ten, but another choice of orbitals often changes a share by 10 to 60% of itself, and typically moves a centre by 0.1 eV, or by 0.3 for an early metal's d and 0.7 for a metal's p."}, "notes": ["Our DFT code projects the states on free atoms' orbitals, made orthogonal by Löwdin's method, and our own script averages over energy, so counts and shares are approximate.", "A shell's centre is the mean energy of the middle 80% of its filled states, over all its element's atoms, and its marks are the means around their 10% and 90% points. Its count includes its share of the bonds, so a formally empty shell has one too.", "Energies are from the Fermi level, and states are counted down to −12 eV, or −17 for P 3p. A shell may have gaps between its marks, so its centre is a mean and needn't be a level. Weight in a distant band can pull a mark far out, and the centre too.", "Densities of states are of both spins, and are converged to about 5%, except beside narrow peaks and in dips. Those at the Fermi level are averaged over about 0.1 eV, so beside a steep edge they take in its tail.", "The rest of the states lies in shells that aren't named, such as most elements' outer s, or in no orbital, as between the atoms. Most metals' empty p shells aren't projected on, so their neighbours' counts and shares take in part of that weight.", "The empty d shell of Sr is projected on for the shares, and not for the counts.", "The d shell of Sr is wide enough to take in part of the neighbours' states, so its weight at the Fermi level can be too high.", "These states are calculated without spin–orbit coupling, which would split Pt 5d."], "values": {"filled_shells": {"Pt 5d": {"electrons_per_atom": 9.3, "centre_eV": -3.41, "lower_mark_eV": -4.8, "upper_mark_eV": -1.9}, "P 3p": {"electrons_per_atom": 4.5, "centre_eV": -3.24, "lower_mark_eV": -5.5, "upper_mark_eV": -0.9}}, "states_at_the_fermi_level_per_eV_per_atom": 0.5, "mean_states_per_eV_per_atom_in_ranges_from_the_fermi_level": {"−1.5 to 0 eV": 0.43, "−0.3 to 0 eV": 0.39, "0 to 0.3 eV": 0.51, "0 to 1.5 eV": 0.51}, "shares_at_the_fermi_level_percent": {"Sr 4d": 50, "P 3p": 16, "Pt 5d": 9, "the rest": 25}, "states_at_the_fermi_level_per_eV_per_atom_of_its_element": {"Sr 4d": 0.5, "Pt 5d": 0.19, "P 3p": 0.33}}, "structure": {"cell": {"a": 5.773, "b": 4.39, "c": 8.513, "beta": 105.45}, "sites": [["Sr", "2e", 0.208, 0.25, 0.4153], ["Sr", "2e", 0.7231, 0.25, 0.9384], ["Pt", "2e", 0.1898, 0.25, 0.7696], ["P", "2e", 0.6654, 0.25, 0.2851]], "relaxed_in": "r²SCAN+rVV10", "starting_structure": "a calculated one from the Alexandria database"}, "ground_state": {"method": "r²SCAN+rVV10", "program": "our DFT code", "energy_above_hull_meV_per_atom": 114, "magnetic_order": "none"}, "notes_on_the_results": {"notes": ["Within 1.5 eV of the Fermi level the density of states, per eV and atom and averaged over about 0.1 eV, is highest (1.00) at +0.80 eV. It stays above half of that from +0.63 to +1.08 eV. Within 1.5 eV of the Fermi level it is lowest (0.25) at −0.90 eV."]}, "run_times": {"this_property": ["Our DFT code, r²SCAN+rVV10 single point with density of states, 2 runs (8 atoms, 280 k-points, 1,440-point k-mesh for the density of states): 31 s each on 16 vCPUs (AMD EPYC).", "Of these, the runs added for the analysis of the shells (methods run: r²SCAN+rVV10) used 8.3 vCPU-minutes.", "Of these, the runs added for the analysis of the Fermi level (methods run: r²SCAN+rVV10) used 8.3 vCPU-minutes.", "A calculation may also rest on runs that weren't added for it."]}}